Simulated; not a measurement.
{"formula": "CaCu5", "space_group": "P6/mmm", "property": "plasma frequency and Fermi velocity", "method": {"name": "r²SCAN", "program": "The DFT code and BoltzTraP2 26.3.1", "known_error": "In our tests on 28 metals, its plasma frequencies missed the measured ones by 13% in the median and were mostly too high, most of all in the magnets Fe and FeSn, at 1.7 and 2.6 times the measured."}, "notes": ["BoltzTraP2 interpolated the bands from 1190 irreducible k-points. The sums over the Fermi surface are at 300 K, without spin–orbit coupling. The plasma frequency is Drude's, unscreened. All electrons are taken to have one mean free path λ, which isn't calculated. Correlations that make electrons heavier are left out."], "values": {"plasma_frequency_eV": 6.5, "rms_fermi_velocity_1e5_m_per_s": 8.05, "resistivity_times_mean_free_path_1e-16_ohm_m2": 9.93, "lowest_plasma_frequency_eV": 5.61, "highest_plasma_frequency_eV": 7.98, "resistivity_times_mean_free_path_along_best_axis_1e-16_ohm_m2": 6.96, "resistivity_times_mean_free_path_along_worst_axis_1e-16_ohm_m2": 12.6}, "structure": {"cell": {"a": 5.055, "c": 3.996}, "sites": [["Ca", "1a", 0, 0, 0], ["Cu", "2c", "1/3", "2/3", 0], ["Cu", "3g", 0.5, 0, 0.5]], "relaxed_in": "r²SCAN", "starting_structure": "a calculated one from the Materials Project"}, "ground_state": {"method": "r²SCAN", "program": "dft", "energy_above_hull_meV_per_atom": 0, "magnetic_order": "none"}, "notes_on_the_results": {"notes": ["The plasma frequency is 5.61 eV in the ab plane and 7.98 along c, with a root mean square of 6.50.", "The resistivity times λ is 12.6 × 10⁻¹⁶ Ω m² in the ab plane and 6.96 along c, with a harmonic mean of 9.93."]}, "run_times": {"this_property": ["r²SCAN single point with band energies, 5 runs (6 atoms, 640 k-points): from 9 s (bands at 84 k-points) to 26 s (bands at 320 k-points) on 4 vCPUs, summing to 97 s.", "r²SCAN single point with band energies, 2 runs (6 atoms, 640 k-points): 13 s (bands at 444 k-points) and 24 s (bands at 1,190 k-points) on 16 vCPUs (AMD EPYC).", "BoltzTraP2, band interpolation and Boltzmann transport, 4 runs (6 atoms, 5 bands): from 10 s (84 irreducible k-points) to 23 s (1,190 irreducible k-points) on 4 vCPUs (AMD EPYC), summing to 53 s.", "Together these used 20 vCPU-minutes."]}}